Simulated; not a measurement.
{"material": "amorphous Ge₂₁Se₄₇S₂₀Te₁₂", "nominal_atomic_percent": {"Ge": 21.0, "S": 20.0, "Se": 47.0, "Te": 12.0}, "how_its_cells_were_made": "A learned potential (a NEP) cooled 6 melts of about 100 atoms (starting temperature 1200 K) at 0.7 K/ps, under 0.3 GPa, and another, PET-MAD, annealed them. VASP, in r²SCAN+rVV10 without spin, then relaxed each glass's atoms and volume at 0 K. The melts were cooled under a load, which was chosen to bring six trial glasses near their measured densities. So fast a quench leaves more disorder than a real glass has, and the composition may really crystallise or unmix.", "cell": "Number 6 of 6. One cell's values scatter about the glass's.", "atoms_in_the_cell": {"Ge": 21, "S": 20, "Se": 47, "Te": 12}, "structure": {"method": "A learned potential's quench, last relaxed in r²SCAN+rVV10 by our DFT code.", "cubic_cell_side_angstrom": 14.546, "positions_angstrom": {"Ge": [[6.79, 12.02, 13.25], [8.06, 10.01, 10.58], [11.29, 2.14, 3.23], [9.35, 11.17, 3.89], [12.89, 3.24, 6.04], [13.74, 4.52, 2.6], [12.01, 13.4, 4.33], [10.38, 11.32, 13.02], [13.86, 7.98, 10.17], [3.59, 9.85, 5.18], [0.09, 5.09, 8.42], [1.8, 9.14, 2.48], [11.05, 8.37, 11.28], [2.83, 11.36, 9.97], [0.46, 11.68, 4.55], [2.82, 4.11, 9.54], [8.69, 0.01, 4.18], [5.23, 10.8, 8.14], [0.82, 12.28, 11.9], [5.4, 4.99, 13.09], [8.98, 8.54, 5.47]], "S": [[7.74, 4.99, 1.32], [10.33, 14.05, 5.63], [3.44, 3.87, 13.14], [9.03, 7.99, 10.39], [14.09, 4.7, 4.8], [7.35, 10.24, 8.47], [9.57, 10.64, 6.04], [13.24, 12.28, 5.8], [0.66, 11.8, 9.7], [0.73, 14.5, 11.95], [2.93, 11.56, 12.18], [3.53, 10.44, 3.03], [5.41, 10.92, 5.9], [10.83, 3.12, 5.18], [12.44, 9.72, 10.15], [9.65, 1.95, 7.97], [6.51, 3.8, 0.16], [6.41, 10.11, 12.09], [8.66, 0.66, 9.24], [12.58, 4.33, 7.95]], "Se": [[14.53, 7.43, 7.98], [3.25, 1.89, 4.81], [6.67, 13.78, 11.66], [6.41, 6.44, 2.34], [5.9, 0.73, 2.2], [1.08, 3.4, 1.71], [10.78, 9.04, 13.53], [12.18, 0.17, 9.66], [6.25, 4.83, 10.86], [8.74, 12.03, 0.04], [4.49, 7.09, 13.7], [7.48, 12.62, 3.58], [11.21, 11.96, 2.64], [4.35, 5.91, 10.04], [11.7, 3.83, 1.66], [2.0, 4.25, 7.29], [14.09, 11.32, 13.65], [4.43, 12.84, 9.01], [13.19, 0.69, 3.31], [8.94, 3.95, 8.53], [6.84, 4.31, 7.53], [13.92, 6.77, 1.85], [11.47, 2.01, 11.04], [1.64, 10.6, 6.3], [10.73, 7.03, 5.94], [14.19, 1.03, 8.83], [7.67, 13.78, 7.85], [1.43, 13.4, 3.28], [12.25, 8.38, 4.75], [0.71, 4.46, 10.62], [2.1, 9.14, 0.13], [12.37, 6.4, 11.21], [3.76, 1.98, 9.73], [12.22, 12.79, 13.48], [9.43, 1.12, 2.23], [13.88, 1.1, 6.52], [8.75, 9.02, 3.08], [6.97, 7.67, 6.41], [7.13, 5.48, 5.52], [1.35, 8.18, 11.32], [1.85, 7.2, 3.9], [5.14, 11.87, 0.43], [7.37, 1.77, 5.03], [3.61, 9.32, 9.02], [9.7, 11.69, 10.78], [3.91, 7.51, 5.05], [14.23, 10.2, 2.87]], "Te": [[10.44, 0.95, 13.11], [0.13, 0.28, 14.28], [11.58, 7.78, 2.38], [5.84, 0.63, 6.73], [3.47, 13.96, 4.82], [4.44, 2.7, 2.56], [0.17, 3.03, 13.92], [0.42, 7.44, 13.64], [7.69, 1.22, 12.9], [4.12, 1.72, 12.34], [4.16, 14.2, 0.59], [6.4, 8.17, 0.44]]}}, "density": {"method": "The volume that VASP's r²SCAN+rVV10 gave after the learned potential's quench.", "known_error": "It was about 4% under the measured density in 32 chalcogenide glasses and films.", "g_per_cm3": 4.0}, "thermal_conductivity": {"method": "Calculated by the harmonic theory of Allen and Feldman, in r²SCAN+rVV10 without spin, by our plane-wave PAW DFT code. That relaxed the cell's atoms again at its volume, to 0.003 eV/Å, and found its force constants by perturbation theory, at 300 eV and Γ. They were interpolated to 4×4×4 wavevectors, with the long-ranged forces of the Born charges. A mode's diffusivity sums its couplings to the others by the heat flux, and we gave that sum's delta function a Gaussian's standard deviation of 0.43 meV, which is four spacings of the lower half of the modes. The modes have Bose–Einstein statistics, and the structure is frozen at every temperature. Anharmonicity, the long free paths of sound waves, any electrons' heat and a film's interfaces are left out.", "known_error": "It usually reads low, and it failed its check on changes. For about 35 chalcogenide glasses and films at room temperature, it gave a median of about 0.75 of the measured value, and 0.6 to 1.15 for eight in ten. Most bulk selenides read about 0.7, as did Ge₂Sb₂Te₅, the best-measured film, while one laboratory's films and two Te-rich glasses mostly read high. It followed the changes among bulk Ge–Ga–Se glasses, but among like tellurides it did worse than assuming none. Other temperatures are unchecked, and many such glasses soften or crystallise below 600 K.", "at_300_k_w_per_m_k": 0.128, "along_x_y_and_z_at_300_k_w_per_m_k": [0.137, 0.129, 0.119], "by_temperature_w_per_m_k": {"100 K": 0.115, "150 K": 0.122, "200 K": 0.126, "250 K": 0.127, "300 K": 0.128, "400 K": 0.129, "500 K": 0.13, "600 K": 0.13}}, "dielectric_response": {"method": "Perturbation theory in r²SCAN+rVV10 by our DFT code, on one shifted k-point, with the ions' part from the harmonic modes at Γ. One soft mode can dominate that part in a cell.", "known_error": "These weren't checked against measurements, and defect levels in a quenched cell's gap can inflate them. In 99 chalcogenide cells the electronic constant was a median 6% above that of a method in VASP, and the static one 9%.", "electronic_dielectric_constant": 6.47, "static_dielectric_constant": 8.96, "mean_born_charges_e": {"Ge": 2.48, "S": -1.25, "Se": -0.76, "Te": 0.74}}, "run_times": ["r²SCAN+rVV10 relaxation, perturbation theory with a field and Allen–Feldman sums in our DFT code (100 atoms): 998 s on 16 vCPUs (AMD EPYC)."]}